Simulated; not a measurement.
{"formula": "Au2Bi3", "space_group": "P2_1/m", "property": "Mössbauer parameters", "of": {"nucleus": "197Au"}, "method": {"name": "r²SCAN+rVV10", "program": "dft", "known_error": "Those of linear gold(I) were 11 to 38% too small, and those of square-planar gold(III) up to 1.9 mm/s off, most of all where the measured one is near zero."}, "notes": ["Spin–orbit coupling is left out, which can move the gradients at and beside Au and Bi. In our tests it moved some heavy elements' by next to nothing, and Bi's in Bi₂Se₃ by over half.", "The line was fitted to shifts from −1.47 to +2.45 mm/s, so one outside that range may be further off."], "caution": "Some of these results are doubtful; see the notes after them.", "values": {"sites": {"Au1": {"isomer_shift_mm_per_s": null, "quadrupole_splitting_mm_per_s": -0.09, "Vzz_1e21_V_per_m2": -0.84, "asymmetry": 0.0, "Vzz_axis": "towards a neighbouring Bi"}, "Au2": {"isomer_shift_mm_per_s": null, "quadrupole_splitting_mm_per_s": 0.77, "Vzz_1e21_V_per_m2": 6.8, "asymmetry": 0.68, "Vzz_axis": "towards a neighbouring Bi"}}}, "structure": {"cell": {"a": 7.431, "b": 4.411, "c": 8.714, "beta": 103.32}, "sites": [["Au", "2e", 0.1602, 0.25, 0.1663], ["Au", "2e", 0.2757, 0.25, 0.5148], ["Bi", "2e", 0.5532, 0.25, 0.3097], ["Bi", "2e", 0.7731, 0.25, 0.0226], ["Bi", "2e", 0.9523, 0.25, 0.6529]], "relaxed_in": "r²SCAN+rVV10", "starting_structure": "a calculated one from the Alexandria database"}, "ground_state": {"method": "r²SCAN+rVV10", "program": "dft", "energy_above_hull_meV_per_atom": 41, "magnetic_order": "none"}, "notes_on_the_results": {"notes": ["The parameters are for atoms at rest. Velocities are for the γ ray of 77.3 keV. The splitting has the sign of eQVzz, for the ground level's tabulated quadrupole moment Q of +547 mb (Stone, IAEA, INDC(NDS)-0833, 2021). A site's number counts its element's sites in the structure's order.", "At Au1 the isomer shift comes out as +2.81 mm/s.", "At Au1, a coarser mesh of k-points changes the quadrupole splitting by 0.01 mm/s.", "At Au2 the isomer shift comes out as +2.83 mm/s.", "By Löwdin's projections in the DFT code, Au1's d orbitals hold 9.62 electrons, and dxy + dx²−y² − (dxz + dyz)/2 − dz² is +0.01, with z along the axis of Vzz; Au2's d orbitals hold 9.64 electrons, and dxy + dx²−y² − (dxz + dyz)/2 − dz² is −0.03, with z along the axis of Vzz. These counts move charge from anions to cations, so they compare only between sites with like neighbours, and to about 0.03 electron. A positive imbalance makes Vzz more positive, but uneven p orbitals, which aren't counted, often outweigh it.", "The isomer shift is against a source in Pt, from the density at the nucleus by a straight line that is fitted to the measured shifts of 12 sites. It misses those by nearly a fifth of their range, so the shift isn't given as a value.", "The remaining notes are on the crystal's structure and ground state.", "Learned potentials relaxed some other structures of this formula and put them higher, and DFT didn't calculate them, so one may still be lower."]}, "run_times": {"this_property": ["r²SCAN+rVV10 single point with electric field gradients (10 atoms, 1,440 k-points): 1.8 min on 16 vCPUs (Intel Xeon).", "r²SCAN+rVV10 single point with electric field gradients on a coarser k-mesh as a check (10 atoms, 672 k-points): 2.4 min on 4 vCPUs (Intel Xeon).", "r²SCAN+rVV10 single point (10 atoms, 320 k-points): 21 s on 16 vCPUs (AMD EPYC).", "Together these used 44 vCPU-minutes."]}}